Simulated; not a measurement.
{"material": "amorphous Ni₈₀B₁₈Si₂", "nominal_atomic_percent": {"B": 18.0, "Ni": 80.0, "Si": 2.0}, "how_its_cells_were_made": "The learned potential PET-MAD-S 1.6 cooled 6 melts of about 100 atoms (starting temperature 2300 to 2500 K) at 63 to 69 K/ps, with its pressure corrected to DFT's, to 45% of their starting temperature, and then to 300 K in a few ps. VASP, in r²SCAN at one k-point, with collinear spin from a ferromagnetic start, then relaxed each glass's atoms and volume at 0 K. So fast a quench leaves more disorder than a real glass has, and the composition may really crystallise or unmix.", "cell": "Number 2 of 6. One cell's values scatter about the glass's.", "atoms_in_the_cell": {"B": 18, "Ni": 80, "Si": 2}, "structure": {"method": "A learned potential's quench, relaxed in r²SCAN by VASP.", "cubic_cell_side_angstrom": 9.921, "positions_angstrom": {"B": [[9.14, 7.28, 7.65], [8.23, 3.04, 3.04], [2.06, 1.25, 3.6], [7.6, 8.91, 9.45], [4.22, 7.41, 9.59], [2.03, 3.77, 5.89], [1.2, 0.33, 0.31], [4.53, 6.06, 6.15], [3.95, 3.74, 3.36], [5.16, 1.55, 6.28], [7.35, 6.07, 0.74], [7.59, 3.14, 9.46], [4.11, 7.85, 2.72], [5.39, 0.91, 2.47], [1.15, 8.08, 5.23], [3.14, 8.89, 7.32], [2.11, 4.85, 9.16], [5.64, 1.45, 9.1]], "Ni": [[2.84, 7.24, 1.21], [2.32, 7.79, 3.64], [5.73, 9.4, 8.73], [9.9, 3.96, 2.22], [3.55, 5.77, 2.98], [9.0, 6.2, 6.04], [8.52, 4.78, 4.09], [9.17, 9.32, 8.21], [2.48, 9.59, 5.54], [0.48, 8.0, 1.95], [8.47, 8.87, 3.2], [4.68, 7.44, 7.61], [0.72, 3.59, 9.87], [1.61, 0.37, 7.73], [7.71, 5.71, 8.04], [2.81, 5.11, 7.29], [9.39, 1.36, 6.72], [4.81, 7.38, 4.49], [6.24, 2.46, 0.85], [5.78, 2.77, 3.22], [7.57, 1.17, 2.81], [2.48, 4.18, 1.32], [2.97, 7.28, 5.99], [4.0, 5.45, 9.69], [2.39, 1.81, 9.68], [3.88, 9.79, 3.55], [8.64, 2.38, 1.06], [5.93, 0.85, 4.58], [4.8, 9.37, 6.16], [0.07, 1.5, 9.14], [5.7, 5.1, 3.85], [6.46, 6.3, 5.93], [4.33, 3.11, 9.27], [8.85, 7.22, 9.59], [9.79, 2.07, 3.85], [4.4, 0.92, 0.57], [1.06, 1.76, 1.78], [7.71, 2.58, 4.97], [2.32, 9.61, 1.78], [7.28, 8.05, 7.46], [5.28, 4.94, 7.58], [6.65, 0.17, 0.93], [3.71, 2.98, 6.88], [1.91, 3.48, 3.76], [5.54, 6.45, 1.78], [0.72, 9.67, 3.9], [8.69, 4.74, 0.08], [4.04, 0.97, 7.88], [3.45, 2.07, 2.31], [8.81, 3.36, 7.96], [6.97, 0.56, 6.75], [0.38, 5.5, 8.04], [3.18, 9.15, 9.29], [7.43, 7.96, 1.37], [9.1, 9.78, 0.85], [8.92, 6.19, 2.02], [0.93, 5.97, 0.48], [1.43, 3.04, 7.73], [6.91, 8.57, 5.18], [6.3, 2.76, 7.75], [9.76, 7.13, 4.06], [5.62, 3.47, 5.57], [7.68, 1.17, 8.97], [2.47, 6.91, 8.7], [3.59, 4.73, 5.07], [1.56, 1.81, 5.61], [1.34, 5.69, 5.28], [6.19, 7.1, 9.4], [1.06, 7.92, 7.21], [3.77, 2.08, 4.68], [0.98, 8.43, 9.65], [4.79, 4.18, 1.62], [7.26, 6.82, 3.62], [6.29, 4.65, 9.72], [4.79, 8.63, 1.07], [9.23, 8.67, 5.88], [7.22, 4.45, 2.06], [1.26, 5.76, 2.83], [6.03, 8.92, 3.02], [0.0, 3.74, 5.81]], "Si": [[7.61, 4.37, 6.28], [8.39, 0.48, 4.84]]}}, "density": {"method": "The volume that VASP's r²SCAN gave after the learned potential's quench.", "known_error": "Against 31 measured amorphous metals it was 3% high on average, and its root-mean-square error in a change was 9%.", "g_per_cm3": 8.41}}